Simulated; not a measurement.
{"material": "amorphous Hf₇₃Lu₁₆Al₁₁ oxide", "nominal_atomic_percent": {"Al": 3.84, "Hf": 25.48, "Lu": 5.58, "O": 65.1}, "how_its_cells_were_made": "The learned potential PET-MAD-S 1.6 cooled 6 melts of about 102 atoms (starting temperature 4100 to 4500 K) at 90 to 98 K/ps, with its pressure corrected to DFT's, to 45% of their starting temperature, and then to 300 K in a few ps. VASP, in r²SCAN+rVV10 without spin, then relaxed each glass's atoms and volume at 0 K. Springs kept the hot anions from pairing. So fast a quench leaves more disorder than a real glass has, and the composition may really crystallise or unmix.", "cell": "Number 2 of 6. One cell's values scatter about the glass's.", "atoms_in_the_cell": {"Al": 4, "Hf": 26, "Lu": 6, "O": 67}, "structure": {"method": "A learned potential's quench, last relaxed in r²SCAN+rVV10 by our DFT code.", "cubic_cell_side_angstrom": 10.832, "positions_angstrom": {"Al": [[8.66, 5.96, 0.08], [5.98, 10.67, 8.29], [8.18, 0.61, 10.23], [0.38, 0.1, 3.66]], "Hf": [[5.94, 5.27, 4.86], [2.08, 2.27, 1.49], [0.23, 3.43, 7.22], [3.6, 6.66, 9.66], [0.6, 6.44, 8.49], [5.32, 0.56, 0.91], [6.36, 6.03, 8.07], [5.01, 2.37, 4.15], [8.68, 3.25, 4.77], [8.55, 8.41, 8.59], [10.24, 3.31, 0.02], [8.63, 6.97, 3.09], [3.16, 6.01, 6.52], [10.47, 6.06, 5.39], [0.56, 9.58, 6.25], [2.05, 7.34, 3.64], [2.79, 9.34, 1.14], [7.33, 2.9, 1.55], [3.7, 9.72, 5.2], [6.15, 8.26, 10.78], [4.59, 3.59, 9.68], [0.84, 0.66, 9.44], [3.31, 1.25, 7.18], [8.05, 0.05, 3.06], [6.89, 2.93, 7.48], [5.57, 8.06, 3.08]], "Lu": [[8.91, 0.41, 6.89], [7.54, 8.69, 5.61], [10.31, 9.19, 0.53], [4.26, 4.89, 1.92], [1.95, 3.38, 4.49], [0.64, 6.02, 1.22]], "O": [[1.36, 9.5, 4.29], [4.81, 5.36, 10.75], [10.42, 0.25, 5.19], [8.53, 2.36, 10.72], [0.66, 3.88, 1.55], [9.74, 10.76, 9.89], [3.13, 3.41, 0.2], [7.46, 0.6, 1.05], [6.08, 3.99, 2.99], [1.73, 6.27, 10.24], [10.15, 5.25, 10.16], [0.03, 2.69, 9.04], [1.77, 5.61, 4.96], [3.95, 8.05, 0.26], [10.66, 3.77, 5.12], [5.16, 6.44, 6.34], [1.43, 9.87, 10.55], [8.93, 2.62, 6.78], [5.51, 9.51, 1.56], [5.43, 10.46, 9.95], [4.22, 5.15, 8.31], [1.66, 4.82, 7.59], [0.55, 1.59, 0.42], [1.85, 2.47, 6.39], [7.25, 9.71, 7.6], [9.44, 7.17, 1.15], [1.21, 8.3, 1.77], [7.85, 0.03, 5.03], [6.9, 6.95, 4.28], [5.36, 7.62, 8.99], [7.6, 6.76, 9.77], [10.07, 5.26, 7.29], [0.19, 0.34, 7.6], [4.18, 4.09, 5.22], [8.57, 5.11, 4.23], [3.52, 8.84, 3.08], [6.62, 7.08, 1.53], [5.68, 2.55, 0.35], [3.46, 3.08, 2.88], [10.33, 7.92, 9.4], [3.78, 1.03, 4.93], [4.94, 2.43, 7.89], [4.61, 6.32, 3.54], [8.58, 2.21, 3.07], [8.39, 4.58, 1.16], [2.56, 7.23, 8.03], [0.01, 6.49, 3.34], [9.33, 7.68, 4.83], [9.51, 9.2, 6.98], [6.67, 2.66, 5.33], [1.26, 1.57, 3.28], [7.76, 7.18, 7.23], [7.03, 4.74, 6.56], [4.8, 10.68, 7.02], [9.98, 10.47, 2.43], [3.04, 7.79, 5.43], [2.4, 10.24, 6.73], [7.81, 9.34, 10.31], [3.3, 0.52, 1.3], [2.5, 6.01, 2.21], [0.51, 7.44, 6.58], [6.62, 4.16, 9.02], [5.55, 9.18, 4.78], [7.75, 8.91, 3.06], [7.33, 1.14, 8.62], [6.0, 1.23, 2.82], [2.69, 1.36, 9.03]]}}, "density": {"method": "The volume that VASP's r²SCAN+rVV10 gave after the learned potential's quench.", "known_error": "It was 4% from the measured density (root mean square) in 45 oxide glasses and dense films.", "g_per_cm3": 8.98}, "thermal_conductivity": {"method": "Calculated by the harmonic theory of Allen and Feldman, in r²SCAN+rVV10 without spin, by our plane-wave PAW DFT code. That relaxed the cell's atoms again at its volume, to 0.003 eV/Å, and found its force constants by perturbation theory, at 500 eV and Γ. They were interpolated to 4×4×4 wavevectors, with the long-ranged forces of the Born charges. A mode's diffusivity sums its couplings to the others by the heat flux, and we gave that sum's delta function a Gaussian's standard deviation of 1.1 meV, which is four spacings of the lower half of the modes. The modes have Bose–Einstein statistics, and the structure is frozen at every temperature. Anharmonicity, the long free paths of sound waves, any electrons' heat and a film's interfaces are left out.", "known_error": "It usually reads low, and it failed its check on films. For about 55 bulk oxide glasses at room temperature, it gave a median 0.8 of the measured value, and 0.65 to 1.1 for eight in ten. About a quarter of those were measured as diffusivities, which we multiplied by our own heat capacities. For 19 oxide and nitride films the median was 0.8 too, but that range was 0.5 to 1.6, and it predicted the changes between one laboratory's films no better than assuming none. In–Zn and In–Ga–Zn oxides read 0.45 to 0.75, and no oxide of Hf or Zr could be checked. Other temperatures are nearly unchecked, and the cold values can be much lower still, as Si₃N₄'s was at 100 K.", "at_300_k_w_per_m_k": 0.805, "along_x_y_and_z_at_300_k_w_per_m_k": [0.821, 0.778, 0.817], "by_temperature_w_per_m_k": {"100 K": 0.396, "150 K": 0.545, "200 K": 0.66, "250 K": 0.744, "300 K": 0.805, "400 K": 0.882, "500 K": 0.924, "600 K": 0.95}}, "dielectric_response": {"method": "Perturbation theory in r²SCAN+rVV10 by our DFT code, on a shifted 2×2×2 mesh, with the ions' part from the harmonic modes at Γ. One soft mode can dominate that part in a cell.", "known_error": "These weren't themselves checked against measurements. In 356 oxide cells both constants were a median 2% above those of a method in VASP, whose static constant erred by about 25% against measured oxides. That one was 1.6 to 1.8 times too high for five of nine films with much La or Zr, and only 0.4 to 0.6 of the four highest measured constants, those of Nb₂O₅, SrTa₂O₆, LaLuO₃ and a bismuth borate.", "electronic_dielectric_constant": 4.17, "static_dielectric_constant": 18.2, "mean_born_charges_e": {"Al": 3.04, "Hf": 4.91, "Lu": 3.77, "O": -2.42}}, "run_times": ["r²SCAN+rVV10 relaxation, perturbation theory with a field and Allen–Feldman sums in our DFT code (103 atoms): 929 s on 16 vCPUs (AMD EPYC)."]}